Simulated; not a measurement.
{"formula": "BaCa6O(PO4)4", "space_group": "R-3m", "property": "Seebeck coefficient against doping and temperature", "of": {"carriers": "holes"}, "method": {"name": "Boltzmann equation at a constant relaxation time, on r²SCAN's bands with spin–orbit coupling", "program": "The DFT code and BoltzTraP2 26.3.1", "known_error": "In our only tests with gaps over 1 eV in r²SCAN, on three oxides and TiCoSb, whose gaps reach 2.2 eV, it fell short of all 14 measured coefficients, typically by a third. Our checks add no k-points between the lines that a note describes, so a value can occasionally be off by several times what they show, above all where many bands cross near an edge, as in a supercell."}, "notes": ["Each mass is that of one parabolic band with as many holes and the same conductivity or Seebeck coefficient.", "While one sign of carrier conducts, the coefficient depends on how the relaxation time changes with energy, and not on its length. The second set of values has scattering in proportion to the density of states, which in doped crystals missed measurements by more, nearly always falling short, and sometimes had the wrong sign.", "Doping only moves the Fermi level in the static crystal's bands, which is crude at 10²¹ per cm³. Phonon drag and polarons are left out, and whether the crystal can be so doped or so heated isn't calculated.", "The remaining notes are on the crystal's structure and ground state.", "A measured crystal that otherwise matches it is reported with a distortion to a lower symmetry, which the calculated one lacks.", "The gap in r²SCAN is typically 20 to 30% too narrow, by our tests."], "caution": "Some of these results are doubtful; see the notes after them.", "values": {"net_doping_per_cm3": [1e+18, 1e+19, 1e+20, 1e+21], "seebeck_coefficient_microvolt_per_K": {"300 K": [814, 616, 417, 212], "600 K": [819, 621, 422, 217], "900 K": [818, 620, 420, 215]}, "seebeck_coefficient_with_scattering_by_density_of_states_microvolt_per_K": {"300 K": [862, 664, 464, 258], "600 K": [840, 642, 443, 236], "900 K": [829, 630, 431, 224]}, "seebeck_coefficient_by_axis_microvolt_per_K": {"a": {"300 K": [814, 616, 417, 212], "600 K": [819, 621, 422, 216], "900 K": [818, 619, 420, 215]}, "c": {"300 K": [766, 568, 369, 169], "600 K": [831, 633, 435, 238], "900 K": [888, 689, 491, 296]}}, "conductivity_over_relaxation_time_1e18_per_ohm_m_s": {"300 K": [0.0018, 0.018, 0.18, 1.7], "600 K": [0.0015, 0.015, 0.15, 1.4], "900 K": [0.0012, 0.012, 0.12, 1.2]}, "conductivity_over_relaxation_time_by_axis_1e18_per_ohm_m_s": {"a": {"300 K": [0.0027, 0.027, 0.27, 2.6], "600 K": [0.0022, 0.022, 0.22, 2.2], "900 K": [0.0018, 0.018, 0.18, 1.8]}, "c": {"300 K": [2.4e-05, 0.00024, 0.0024, 0.02], "600 K": [1.7e-05, 0.00017, 0.0017, 0.016], "900 K": [1.7e-05, 0.00017, 0.0017, 0.017]}}, "fermi_level_below_the_valence_band_top_eV": {"300 K": [-0.21, -0.15, -0.09, -0.02], "600 K": [-0.43, -0.32, -0.2, -0.07], "900 K": [-0.67, -0.49, -0.31, -0.12]}, "conductivity_mass_in_electron_masses": {"300 K": [16, 16, 16, 16], "600 K": [19, 19, 19, 19], "900 K": [23, 23, 23, 24]}, "seebeck_mass_in_electron_masses": {"300 K": [12, 12, 12, 11], "600 K": [6.2, 6.2, 6.2, 5.5], "900 K": [4.1, 4.1, 4.1, 3.7]}, "highest_power_factor_over_relaxation_time_1e10_W_per_m_K2_s": {"300 K": 7.9, "600 K": 6.8, "900 K": 5.4}, "doping_at_that_power_factor_per_cm3": {"300 K": 1e+21, "600 K": 1e+21, "900 K": 1e+21}, "seebeck_coefficient_at_that_power_factor_microvolt_per_K": {"300 K": 212, "600 K": 217, "900 K": 215}, "gap_of_these_bands_eV": 4.99}, "structure": {"cell": {"a": 7.094, "c": 25.054}, "sites": [["Ba", "3a", 0, 0, 0], ["Ca", "18h", 0.1553, 0.8447, 0.4361], ["P", "6c", 0, 0, 0.1334], ["P", "6c", 0, 0, 0.317], ["O", "3b", 0, 0, 0.5], ["O", "6c", 0, 0, 0.1951], ["O", "6c", 0, 0, 0.3792], ["O", "18h", 0.1174, 0.8826, 0.7048], ["O", "18h", 0.1187, 0.8813, 0.1146]], "relaxed_in": "r²SCAN", "starting_structure": "a measured one from the Crystallography Open Database"}, "ground_state": {"method": "r²SCAN", "program": "dft", "energy_above_hull_meV_per_atom": 0, "magnetic_order": "none"}, "notes_on_the_results": {"notes": ["The holes are so heavy that they may hop rather than move in bands, which the calculation assumes.", "The bands have a gap of 4.99 eV, against a gap of 4.99 eV without spin–orbit coupling.", "Within 0.3 eV of their top, the valence bands have maxima at the zone-boundary point k = (0, 0.5, 1) (one valley) and at Γ (one valley, 0.02 eV lower). Here k is in the reciprocal axes of the conventional cell. Valleys with a barrier of under 15 meV between them count as one. Where two bands cross, the interpolation can make the crossing look like a valley.", "The sums count the calculated bands' states within 1.2 eV of the band edges, with BoltzTraP2's limit on the Fermi function's argument (fd._FD_XMAX) set to 60. For the second set, our script finds the mean squared velocity at each energy in bins of 0.005 meV, on up to eight randomly shifted k-meshes.", "BoltzTraP2 interpolated the bands from 330 k-points that symmetry leaves distinct, and misses further points near the edges by about 1 meV. The crystal's lattice planes lie up to 8.4 Å apart, so each k-point near a band edge was put on a line of 16 across the zone, at right angles to those planes. As a check, the sums were repeated with lines of half as many, and with a Fourier series that is smoother from one line to the next, each time with other random shifts. That changes the given tables of Seebeck coefficients and conductivities by 2% or less, with a coefficient's size taken as at least 86 μV/K and at most 500.", "The values without an axis are for grains of all orientations side by side. It can conduct under 5% as well along c as it does at best, so the coefficient there is of little use.", "The highest power factor is sought among the dopings of 10¹⁷ to 10²¹ per cm³ that give the coefficient the carriers' own sign, and leave the Fermi level within 0.5 eV of the gap. At 300, 600 and 900 K it is still rising at one of those limits.", "The remaining notes are on the crystal's structure and ground state.", "The crystal's relaxation began in space group C2/m with 28 atoms in the primitive cell, and ended within 0.03 Å of the higher symmetry of space group R-3m."]}, "run_times": {"this_property": ["r²SCAN+SOC single point with band energies, 3 runs (28 atoms, 30 k-points): from 19 s (bands at 5 k-points) to 77 s (bands at 86 k-points) on 16 vCPUs (AMD EPYC), summing to 2.2 min.", "r²SCAN+SOC single point with band energies, 2 runs (28 atoms, 30 k-points, bands at 121 k-points): 3.6 to 4.6 min each on 16 vCPUs (Intel Xeon).", "BoltzTraP2, band interpolation and Boltzmann transport, 3 runs (28 atoms, 10 bands): from 16 s (186 irreducible k-points) to 17 s (330 irreducible k-points) on 4 vCPUs (AMD EPYC), summing to 49 s.", "BoltzTraP2, band interpolation and search for valleys (28 atoms, 10 bands, 94 irreducible k-points): 2 s on 4 vCPUs (Intel Xeon).", "Together these used 2.8 vCPU-hours."]}}